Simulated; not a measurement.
{"formula": "Zn3BeTe4", "space_group": "P-43m", "property": "point defect", "of": {"defect": "F on Te's site"}, "method": {"name": "HSE06 supercell at one k-point, with the atoms held where r²SCAN+rVV10 left them after a search in PBEsol, and corrected for its size", "program": "VASP 6.6.1, with our DFT code for the band gap and the permittivities, and pydefect 0.10.1 for the correction"}, "notes": ["Charges from +1 to −3 were calculated, in a supercell of 48 atoms whose images lie 10.3 Å apart. There, at one mean-value k-point, away from Γ, VASP relaxed 20 defect structures with PBEsol, and then, with r²SCAN+rVV10, the best at each charge that the defect held. A relaxation stops, often at its first step in the second functional, once it is predicted to gain under 4 meV more in the first or 8 meV in the second, and that gain is counted. One that runs out of steps may have up to 50 meV left. The size correction (after Kumagai and Oba) uses a static permittivity of 9.8.", "Only the nearest neighbours are listed, so longer bonds may be left out.", "The remaining notes are on the crystal's structure and ground state.", "The gap in r²SCAN+rVV10 is typically 20 to 30% too narrow, by our tests.", "With spin–orbit coupling a gap in r²SCAN+rVV10 is usually too narrow, so it needn't be nearer the real one than the gap without."], "caution": "Some of these results are doubtful; see the notes after them.", "values": {"host_band_gap_eV": 2.78, "stable_charges": [1, -1, -2, -3], "transition_levels": [{"charges": "+1/-1", "above_valence_band_eV": 1.41, "below_conduction_band_eV": 1.37}, {"charges": "-1/-2", "above_valence_band_eV": 2.31, "below_conduction_band_eV": 0.47}, {"charges": "-2/-3", "above_valence_band_eV": 2.69, "below_conduction_band_eV": 0.09}]}, "structure": {"cell": {"a": 5.972}, "sites": [["Zn", "3c", 0, 0.5, 0.5], ["Be", "1a", 0, 0, 0], ["Te", "4e", 0.2393, 0.2393, 0.2393]], "relaxed_in": "r²SCAN+rVV10", "starting_structure": "a calculated one, made by putting other elements into a structure from the Materials Project or the Crystallography Open Database and relaxing it with the learned potential PET-OMat"}, "ground_state": {"method": "r²SCAN+rVV10", "program": "our DFT code", "energy_above_hull_meV_per_atom": 12, "magnetic_order": "none"}, "notes_on_the_results": {"notes": ["VASP then ran HSE06 on six of the defect's structures and on the perfect cell, with the atoms held. Those are the states that were stable in r²SCAN or might become so, and the hybrid hasn't tested any other charge. The valence-band top is the perfect cell's highest level, moved by r²SCAN's step from its k-point to the true top, and the gap of 2.8 eV is HSE06's by our DFT code. These values leave out spin–orbit coupling, which narrows the ground state's gap by 0.28 eV.", "As the Fermi level rises through the gap, the defect's charge goes from +1 to −1, then −2, then −3. (+1/−1) lies 1.41 eV above the valence-band top and 1.37 eV below the conduction-band bottom. It takes more than one electron at once (negative U), and there the charge 0 lies 0.46 eV higher. (−1/−2) lies 2.31 eV above the valence-band top and 0.47 eV below the conduction-band bottom. (−2/−3) lies 2.69 eV above the valence-band top and 0.09 eV below the conduction-band bottom.", "Counting from the valence-band top, the study from r²SCAN+rVV10's energies, in the same gap, has (+1/−1) at 1.24 eV; (−1/−2) at 2.07 eV; (−2/−3) at 2.55 eV.", "At a charge of +1, it has 1 Be at 1.45 Å, where Te had 1 Be at 2.48 Å and 3 Zn at 2.63 Å (of which 3 Zn are now 3.29 to 3.54 Å away), and lies 0.8 Å off the site. At a charge of −1, it has 1 Be at 1.47 Å and 3 Zn at 2.71 to 2.73 Å, where Te had 1 Be at 2.48 Å and 3 Zn at 2.63 Å, and lies 1.1 Å off the site, and 3 Zn atoms have moved 0.8 Å towards the defect's site. At a charge of −2, with one unpaired electron and 63% of the atoms' spin on three Zn, it has 1 Be at 1.46 Å and 1 Zn at 2.19 Å, where Te had 1 Be at 2.48 Å and 3 Zn at 2.63 Å (of which 2 Zn are now 3.21 to 3.34 Å away), and lies 1.2 Å off the site, and one Zn atom has moved 2.0 Å towards the defect's site. At a charge of −3, it has 1 Be at 1.45 Å and 1 Zn at 2.20 Å, where Te had 1 Be at 2.48 Å and 3 Zn at 2.63 Å (of which 2 Zn are now 3.15 to 3.35 Å away), and lies 1.3 Å off the site, and one Zn atom has moved 2.1 Å towards the defect's site.", "That near the conduction-band bottom, and at so high a charge, (−2/−3) may not lie in the gap at all, given the error of the correction for the cell's size.", "HSE06 often makes so wide a gap too narrow, by a few tenths of an eV or, in the widest, by over 2 eV, so levels may lie further from one edge or both than is given, and one just inside the true gap may be missed."], "on_the_method": {"known_error": "Twenty donors' levels were 0.13 eV from measured ones on average, but the eight deeper than 0.1 eV were 0.3 off and the worst 1.2."}}, "run_times": {"this_property": ["Our DFT code, r²SCAN single point, 2 runs (8 atoms): 6 s (54 k-points) and 8 s (256 k-points) on 4 vCPUs (AMD EPYC).", "Our DFT code, r²SCAN single point with band energies, 2 runs (8 atoms, 54 k-points): 5 s (bands at 4 k-points) and 8 s (bands at 19 k-points) on 4 vCPUs (AMD EPYC).", "Our DFT code, HSE06 single point (8 atoms, 54 k-points): 18 s on 16 vCPUs (AMD EPYC).", "Our DFT code, r²SCAN single point with band energies (8 atoms, 5×5×5 k-mesh, bands at 4 k-points): 9 s on 4 vCPUs (AMD EPYC).", "Our DFT code, r²SCAN DFPT Γ-point phonons, permittivity and Born charges with their ground state (8 atoms, 5×5×5 k-mesh, further k-points of its own for the field's response): 93 s on 4 vCPUs (Intel Xeon Platinum 8124M).", "pydefect, finite-size charge corrections, 27 runs: 2 to 3 s each on 4 vCPUs, summing to 59 s.", "Its runs, timed or not, include those on the perfect crystal, and the semilocal search for the defect's structures."]}}